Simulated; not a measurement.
{"formula": "La4SnBiTe2", "space_group": "P2/m", "property": "Bader charges", "method": {"name": "r²SCAN+rVV10, with Bader's analysis of the density", "program": "our DFT code", "known_error": "In our tests on over 100 crystals, our DFT code's and VASP's mean charges of an element differed by 0.01 e in the median, and by about 0.3 e at most, in perchlorates, where our DFT code's match a calculation with all the electrons."}, "notes": ["A Bader charge is not an oxidation state: in a salt it's usually smaller, and in an alloy it also counts how the atoms share the space.", "Our own script averages the atoms' charges, and gives any maximum of the density on a bond between two like atoms of a non-metal or metalloid to those atoms.", "Electrons between the atoms, as in an electride, count as an atom's unless the density has a maximum there.", "The values leave out spin–orbit coupling."], "values": {"mean_charges_e": {"La": 1.54, "Sn": -1.8, "Bi": -1.6, "Te": -1.37}, "mean_basin_volumes_Å3": {"La": 25.1, "Sn": 45.2, "Bi": 45.9, "Te": 44.5}}, "structure": {"cell": {"a": 7.99, "b": 4.636, "c": 8.035, "beta": 109.55}, "sites": [["La", "2m", 0.2431, 0, 0.7526], ["La", "2n", 0.2411, 0.5, 0.2427], ["Sn", "1a", 0, 0, 0], ["Bi", "1f", 0, 0.5, 0.5], ["Te", "1e", 0.5, 0.5, 0], ["Te", "1g", 0.5, 0, 0.5]], "relaxed_in": "r²SCAN+rVV10", "starting_structure": "a calculated one from the Alexandria database"}, "ground_state": {"method": "r²SCAN+rVV10", "program": "our DFT code", "energy_above_hull_meV_per_atom": 7, "magnetic_order": "none"}, "run_times": {"this_property": ["Our DFT code, r²SCAN+rVV10 single point with Bader charges (8 atoms, 336 k-points): 20 s on 16 vCPUs (AMD EPYC)."]}}